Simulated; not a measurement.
{"formula": "Ta3AlC2", "space_group": "P6_3/mmc", "property": "surface energy and work function", "of": {"face": "(1 0 -1 1)", "terminations": ["C, with Ta at 0.26 Å and AlC at 0.94 Å beneath it as cut", "C, with AlC at 0.94 Å beneath it as cut"]}, "method": {"name": "r²SCAN on a slab", "program": "dft", "known_error": "In our r²SCAN tests, work functions were 0.2 eV too low on average and up to 0.7 (37 faces of 16 crystals), and five elements' mean surface energies within 21% of measurement; compounds' are untested."}, "notes": ["The surface stress is rough: in our test on one face of a metal, it went from 0.8 to 1.9 N/m with the mesh and the thickness.", "The cut isn't flat, but goes round some atoms.", "The cut breaks 28.4 Ta–Ta (3.09 to 3.13 Å), 18.4 Ta–C (2.19 to 2.21 Å), 6.7 Al–Al (3.09 Å) and 6.7 Ta–Al (2.85 Å) bonds per nm², for the two new faces together.", "The slab's two sides differ, so its energy and stress are their means, and any pair of numbers is in the order of the terminations.", "The slab is bare and stoichiometric. A learned potential (PET-OMat) chose its cut and starting positions, from which r²SCAN relaxed it, with its middle held. A reconstruction may have been missed, and no other thickness was tried.", "The values leave out spin–orbit coupling."], "values": {"mean_surface_energy_J_per_m2": 2.92, "work_function_eV": [4.54, 4.87], "mean_tensile_surface_stress_averaged_over_directions_N_per_m": 1.5, "outer_atoms_move_out_from_slab_middle_A": [{"C": -0.16}, {"C": -0.16}]}, "structure": {"cell": {"a": 3.087, "c": 19.203}, "sites": [["Ta", "2a", 0, 0, 0], ["Ta", "4f", "1/3", "2/3", 0.1342], ["Al", "2b", 0, 0, 0.25], ["C", "4f", "1/3", "2/3", 0.5682]], "relaxed_in": "r²SCAN", "starting_structure": "a measured one from the Crystallography Open Database", "slab": {"atoms": 48, "thickness_A": 10.6, "surface_cell": {"a": 3.09, "b": 19.45, "gamma": 85.4}}}, "ground_state": {"method": "r²SCAN", "program": "dft", "energy_above_hull_meV_per_atom": 0, "magnetic_order": "none"}, "run_times": {"this_property": ["The learned potential PET-OMat, screening and relaxations of candidate slabs, 4 runs: from 44 s (at most 112 atoms, 1 face) to 3.1 min (at most 112 atoms, 13 faces) on 16 vCPUs (AMD EPYC), summing to 6.4 min.", "r²SCAN relaxation in a fixed cell, 4 runs (cell with vacuum): from 15 s (12 atoms, 144 k-points, 4 steps) to 13 min (48 atoms, 24 k-points, 6 steps) on 16 vCPUs, summing to 30 min.", "r²SCAN single point, 2 runs (12 atoms): 22 s (1,296 k-points) and 28 s (324 k-points, cell with vacuum) on 4 vCPUs (Intel Xeon).", "r²SCAN single point, 5 runs: from 20 s (12 atoms, 1,350 k-points) to 2.3 min (48 atoms, 54 k-points, cell with vacuum) on 16 vCPUs (AMD EPYC), summing to 6.2 min.", "Together these used 11 vCPU-hours.", "These runs were for 4 cuts of its faces together."]}}